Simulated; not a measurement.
{"formula": "Sc6WO12", "space_group": "R-3", "property": "point defect", "of": {"defect": "Nb on W's site"}, "method": {"name": "HSE06 supercell at one k-point, with the atoms held where r²SCAN left them after a search in PBEsol, and corrected for its size", "program": "VASP 6.6.1, with our DFT code for the band gap and the permittivities, and pydefect 0.10.1 for the correction", "known_error": "Only two deep acceptors' levels were checked, which were 0.06 and 0.13 eV deeper than measured; it binds localised holes less deeply than our study in r²SCAN, by up to 2 eV in the widest gaps."}, "notes": ["Charges from +3 to −1 were calculated, in a supercell of 114 atoms whose images lie 11.1 Å apart. There, at one mean-value k-point, away from Γ, VASP relaxed 13 defect structures with PBEsol, and then, with r²SCAN, the best at each charge that the defect held. A relaxation stops, often at its first step in the second functional, once it is predicted to gain under 4 meV more in the first or 8 meV in the second, and that gain is counted. One that runs out of steps may have up to 50 meV left. The size correction (after Kumagai and Oba) uses a static permittivity of 23 to 34 by axis.", "Where Nb has a partly filled d or f shell, its levels are less sure, since its structures and spins are r²SCAN's, and a hybrid too can misplace such a shell.", "This Nb has no valence electron left to give once the defect's charge is −1, so at +1 the further holes are on the host's atoms, some of which may have formed a new bond. Only the nearest neighbours are listed, so longer bonds may be left out.", "In such a compound of W, HSE06's gap may be too wide as well as too narrow, and the levels' depths err with it.", "The remaining notes are on the crystal's structure and ground state.", "In a wide-gap oxide of Ti, V, Nb, Ta, Mo or W, the gap in r²SCAN is typically 0 to 15% below the measured edge of absorption, by our tests."], "caution": "Some of these results are doubtful; see the notes after them.", "values": {"host_band_gap_eV": 4.66, "stable_charges": [1, -1], "transition_levels": [{"charges": "+1/-1", "above_valence_band_eV": 0.92, "below_conduction_band_eV": 3.73}]}, "structure": {"cell": {"a": 9.242, "c": 8.728}, "sites": [["Sc", "18f", 0.0331, 0.2498, 0.639], ["W", "3a", 0, 0, 0], ["O", "18f", 0.0243, 0.1848, 0.8796], ["O", "18f", 0.0242, 0.2169, 0.3945]], "relaxed_in": "r²SCAN", "starting_structure": "a calculated one from the Materials Cloud three-dimensional crystals database, as copied in the data set Massive Atomic Diversity"}, "ground_state": {"method": "r²SCAN", "program": "our DFT code", "energy_above_hull_meV_per_atom": 0, "magnetic_order": "none"}, "notes_on_the_results": {"notes": ["VASP then ran HSE06 on three of the defect's structures and on the perfect cell, with the atoms held. Those are the states that were stable in r²SCAN or might become so, and the hybrid hasn't tested any other charge. The valence-band top is the perfect cell's highest level, moved by r²SCAN's step from its k-point to the true top, and the gap of 4.7 eV is HSE06's by our DFT code. These values leave out spin–orbit coupling, which narrows the ground state's gap by 0.07 eV.", "As the Fermi level rises through the gap, the defect's charge goes from +1 to −1. (+1/−1) lies 0.92 eV above the valence-band top and 3.73 eV below the conduction-band bottom. It takes more than one electron at once (negative U), and there the charge 0 lies 0.27 eV higher.", "Counting from the valence-band top, the study from r²SCAN's energies, in the same gap, has (+1/0) unsettled at 0.67 eV; (0/−1) at 0.76 eV. That study's energy at a charge of 0 isn't plain r²SCAN's, whose self-interaction tends to spread a carrier. The trapped hole's energy is taken from its orbital, as calculated in the same structure without that carrier.", "At a charge of −1, it has 6 O at 2.00 Å, where W had 6 O at 1.92 Å. At a charge of +1, it has 6 O at 1.87 to 2.22 Å, where W had 6 O at 1.92 Å, and lies 0.3 Å off the site, and one O atom has moved 1.3 Å off its site.", "At a charge of +1, HSE06 leaves a force of 0.7 eV/Å, net of any in the perfect cell, on an atom, so that state might gain up to some tenths of an eV by relaxing. With self-interaction taken out, the study in r²SCAN traps a hole 0.76 eV from the valence-band top, at a charge of 0. Methods can differ by half an eV or more on such a carrier, even on one structure."]}, "run_times": {"this_property": ["Our DFT code, HSE06 single point with band energies (19 atoms, 3×3×3 k-mesh, bands at 6 k-points): 71 s on 16 vCPUs (AMD EPYC).", "Our DFT code, r²SCAN single point with band energies (19 atoms, 100 k-points, bands at 4 k-points): 12 s on 4 vCPUs (AMD EPYC).", "Our DFT code, r²SCAN DFPT Γ-point phonons, permittivity and Born charges with their ground state (19 atoms, 54 k-points, further k-points of its own for the field's response): 31 s on 16 vCPUs (AMD EPYC).", "pydefect, finite-size charge corrections, 19 runs: 2 to 6 s each on 4 vCPUs, summing to 63 s.", "Its runs, timed or not, include those on the perfect crystal, and the semilocal search for the defect's structures."]}}